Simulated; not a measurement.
{"formula": "Ba5Ru2O10", "space_group": "P6_3/mmc", "property": "effective masses", "method": {"name": "r²SCAN without spin–orbit coupling or phonons, as the bare bands' conductivity masses, averaged over each edge's carriers at 300 K", "program": "The DFT code and BoltzTraP2 26.3.1"}, "notes": ["A carrier's mass is the harmonic mean over directions.", "The distance to the next band is the least at one k-point, among the states within 0.1 eV of the edge.", "The masses are averaged over magnetic domains.", "The moments are held in their order, which a real crystal may have lost at 300 K. Another order, even of nearly the same energy, can halve or double a heavy mass.", "Values are capped at 50 mₑ. A heavier mass is only rough, and the interpolation's noise can make it far too light.", "The remaining notes are on the crystal's structure and ground state.", "A real form can lie above another if it is made at high pressure or temperature. DFT can also misrank two forms, as r²SCAN puts rutile above anatase, and hcp Co above bcc.", "r²SCAN can choose the wrong magnetic order, or give one to a crystal that really has none."], "caution": "Some of these results are doubtful; see the notes after them.", "values": {"electron_mass_mₑ": 3.7, "electron_masses_by_direction_mₑ": {"in the ab plane": 2.9, "along c": 9.2}, "electron_density_of_states_mass_mₑ": 3.8, "effective_density_of_conduction_states_at_300_K_per_cm3": 1.9e+20, "distance_to_the_next_conduction_band_of_its_spin_eV": 0.0, "hole_mass_mₑ": 24, "hole_masses_by_direction_mₑ": {"in the ab plane": "over 50", "along c": 9.7}, "hole_density_of_states_mass_mₑ": 14, "effective_density_of_valence_states_at_300_K_per_cm3": 1.2e+21, "distance_to_the_next_valence_band_of_its_spin_eV": 0.0}, "structure": {"cell": {"a": 5.968, "c": 17.892}, "sites": [["Ba", "2c", "1/3", "2/3", 0.25], ["Ba", "4e", 0, 0, 0.1355], ["Ba", "4f", "1/3", "2/3", 0.0156], ["Ru", "4f", "1/3", "2/3", 0.6733], ["O", "2a", 0, 0, 0], ["O", "6h", 0.813, 0.626, 0.25], ["O", "12k", 0.4878, 0.9756, 0.6165]], "relaxed_in": "r²SCAN", "starting_structure": "a measured one from the Crystallography Open Database"}, "ground_state": {"method": "r²SCAN", "program": "dft", "energy_above_hull_meV_per_atom": 9, "magnetic_order": "antiferromagnetic"}, "notes_on_the_results": {"notes": ["Holes: 95 mₑ in the ab plane and 9.72 along c, with a harmonic mean of 24.2. Their density-of-states mass, with all bands and valleys, is 13.5 mₑ. At the edge's own wavevector, the next band of its spin lies 0.02 eV lower. Among the states within 0.1 eV of the edge, that vertical distance falls to zero.", "The gap of these bands, 1.28 eV, is well under HSE06's, 2.34, so their edges may be other states than the real ones, or have other shapes.", "The magnetic cell is twice as large as the crystal's primitive cell. That folds the bands, so the next band can be the same one, brought from another wavevector.", "The remaining notes are on the crystal's structure and ground state.", "The crystal lies 9 meV per atom above another structure of this formula, one built by analogy with a form of Ba₅Nb₂O₁₀, in space group C222_1.", "Without a U, the gap in r²SCAN of a compound with moments on an open d shell can be several times too narrow.", "The ground state leaves out spin–orbit coupling, which is strong on Ru, and can change or remove the moments, and with them the order and any gap."], "on_the_method": {"known_error": "We have no test on magnets or on bands as narrow as its electrons' and holes', whose masses depend strongly on the functional, and whose real carriers often hop as small polarons."}}, "run_times": {"this_property": ["r²SCAN single point with band energies, 7 runs (68 atoms, 40 k-points, spin-polarised): from 2.9 min (bands at 18 k-points) to 18 min (bands at 160 k-points) on 16 vCPUs (AMD EPYC), summing to 88 min.", "BoltzTraP2, band interpolation and Boltzmann transport (68 atoms, 56 bands, 233 irreducible k-points): 7 s on 4 vCPUs (AMD EPYC).", "Together these used 24 vCPU-hours."]}}